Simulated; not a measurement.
{"formula": "Na3UI2Br6", "space_group": "C2/m", "property": "band gap", "method": {"name": "HSE06, without phonons or spin–orbit coupling", "program": "dft", "known_error": "We have no test on such magnets, and in our tests on four magnetic dioxides of actinides HSE06 missed the measured gap by 0.3 eV on average."}, "notes": ["The least direct gap is taken within one spin.", "Spin–orbit coupling, which is left out, splits a partly filled f shell, and may change this gap markedly.", "Coordinates of k are in the reciprocal axes of the conventional cell.", "The remaining notes are on the crystal's structure and ground state.", "The ground state's moments on uranium are the spins alone, without the orbital moments that spin–orbit coupling brings. The real moments on uranium, and their order, may be quite different, or they may vanish.", "r²SCAN+U can choose the wrong magnetic order, or give one to a crystal that really has none."], "caution": "The crystal's structure or ground state is in some doubt; see the notes after the results.", "values": {"band_gap_eV": 1.56, "gap_type": "between opposite spins", "valence_top_at": "Γ", "conduction_bottom_at": "zone-boundary point k = (1, 0, 0)", "least_direct_gap_eV": 1.61, "least_direct_gap_at": "zone-boundary point k = (0, 0, 0.5)", "band_gap_with_spin_orbit_eV": null, "sizes_of_the_largest_moments_within_atomic_spheres_μB": {"U": 1.2}}, "structure": {"cell": {"a": 15.39, "b": 8.681, "c": 6.399, "beta": 90.92}, "sites": [["Na", "2a", 0, 0, 0], ["Na", "4f", 0.25, 0.25, 0.5], ["U", "2d", 0, 0.5, 0.5], ["I", "4i", 0.177, 0, 0.2119], ["Br", "4i", 0.3573, 0, 0.7417], ["Br", "8j", 0.0746, 0.2785, 0.7406]], "relaxed_in": "r²SCAN+U (U = 1 eV on uranium)", "starting_structure": "a calculated one from the Alexandria database"}, "ground_state": {"method": "r²SCAN+U", "program": "dft", "energy_above_hull_meV_per_atom": 79, "band_gap_eV": 0.79, "band_gap_with_spin_orbit_eV": 0.56, "magnetic_order": "ferromagnetic", "kind_of_order_is_decided_in_this_method": false}, "notes_on_the_results": {"notes": ["The valence top is in the minority spin, and the conduction bottom in the other.", "HSE06 with spin–orbit coupling isn't set up here for magnets. The change that the coupling makes in r²SCAN+U would leave a gap of 1.33 eV, but what it does to this partly filled shell there needn't hold in HSE06.", "The remaining notes are on the crystal's structure and ground state.", "The magnetic order is undecided, since the lowest states are too close to rank with confidence."]}, "run_times": {"this_property": ["HSE06 single point with band energies (12 atoms, 30 k-points, bands at 6 k-points, spin-polarised): 16 min on 16 vCPUs (Intel Xeon).", "HSE06 single point with band energies (12 atoms, 30 k-points, bands at 6 k-points, spin-polarised): 8.0 min on 32 vCPUs (Intel Xeon).", "PBEsol+U single point, 3 runs (12 atoms, 9 k-points, spin-polarised): 15 to 75 s each on 4 vCPUs (Intel Xeon), summing to 2.2 min.", "PBEsol+U search for the lowest filling of the orbitals (12 atoms, 9 k-points, spin-polarised, light settings): 95 s on 4 vCPUs (Intel Xeon).", "Together these used 8.9 vCPU-hours."]}}